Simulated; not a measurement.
{"formula": "Ba3Sr(C2O4)4", "space_group": "P1", "property": "relaxed structure and formation energy", "method": {"name": "r²SCAN", "program": "dft", "known_error": "On oxides and halides in our tests, it missed measured formation enthalpies by 0.07 eV per atom and volumes by 1% on average. Its competing phases and elements may have used any of our builds. Put on one zero, their energies agreed within 0.13 meV per atom in nine of ten, but about one magnetic run in fifty ended in another state."}, "notes": ["A learned potential took the relaxation's first steps, and DFT finished it. No distortion of lower symmetry was looked for, except any that an order of spins or orbitals brings, so the crystal may be unstable against one.", "The hull is built from a list of measured and predicted phases of these elements, in the same method. Most of those were relaxed by a learned potential and then loosely by DFT, which in a few left the potential's cell as it was.", "A label such as Ba1 counts that element's sites, in the structure's order.", "Our list of phases has no other structure of this formula, so none was compared.", "The gap in r²SCAN is typically 20 to 30% too narrow, by our tests."], "caution": "Some of these results are doubtful; see the notes after them.", "structure": {"cell": {"a": 6.223, "b": 6.96, "c": 10.628, "alpha": 108.88, "beta": 91.35, "gamma": 107.7}, "sites": [["Ba", "1a", 0, 0, 0], ["Ba", "1a", 0.1799, 0.4927, 0.6781], ["Ba", "1a", 0.6821, 0.5054, 0.185], ["Sr", "1a", 0.5057, 0.9982, 0.5067], ["C", "1a", 0.2072, 0.2401, 0.3437], ["C", "1a", 0.2861, 0.7612, 0.1603], ["C", "1a", 0.4074, 0.7582, 0.0325], ["C", "1a", 0.464, 0.2365, 0.8362], ["C", "1a", 0.7194, 0.2521, 0.8383], ["C", "1a", 0.7753, 0.7434, 0.6468], ["C", "1a", 0.9134, 0.768, 0.5286], ["C", "1a", 0.9523, 0.2337, 0.3415], ["O", "1a", 0.088, 0.7693, 0.1547], ["O", "1a", 0.107, 0.748, 0.5318], ["O", "1a", 0.2957, 0.2453, 0.2396], ["O", "1a", 0.3029, 0.7788, 0.9377], ["O", "1a", 0.3027, 0.2411, 0.4494], ["O", "1a", 0.359, 0.2018, 0.7244], ["O", "1a", 0.3836, 0.2604, 0.9451], ["O", "1a", 0.3972, 0.7544, 0.2581], ["O", "1a", 0.5788, 0.7562, 0.6386], ["O", "1a", 0.5993, 0.7351, 0.0334], ["O", "1a", 0.7966, 0.224, 0.7282], ["O", "1a", 0.8148, 0.8035, 0.4383], ["O", "1a", 0.8282, 0.2907, 0.9496], ["O", "1a", 0.8533, 0.2123, 0.231], ["O", "1a", 0.8673, 0.2525, 0.4488], ["O", "1a", 0.8698, 0.7125, 0.7407]], "relaxed_in": "r²SCAN", "before_relaxation": {"source": "a calculated one from the Alexandria database", "space_group": "P1", "cell": {"a": 6.286, "b": 7.093, "c": 10.751, "alpha": 108.87, "beta": 91.28, "gamma": 107.53}, "sites": [["Ba", "1a", 0, 0, 0], ["Ba", "1a", 0.1777, 0.4927, 0.677], ["Ba", "1a", 0.6804, 0.5046, 0.1819], ["Sr", "1a", 0.5046, 0.9975, 0.5064], ["C", "1a", 0.2095, 0.2415, 0.3429], ["C", "1a", 0.2848, 0.7603, 0.1598], ["C", "1a", 0.4046, 0.7568, 0.0318], ["C", "1a", 0.4626, 0.2362, 0.8345], ["C", "1a", 0.7167, 0.2499, 0.8368], ["C", "1a", 0.7737, 0.7441, 0.6466], ["C", "1a", 0.9108, 0.7663, 0.528], ["C", "1a", 0.9543, 0.2351, 0.3407], ["O", "1a", 0.0865, 0.768, 0.1543], ["O", "1a", 0.1056, 0.7494, 0.5323], ["O", "1a", 0.2972, 0.2458, 0.2386], ["O", "1a", 0.2977, 0.7738, 0.9368], ["O", "1a", 0.3045, 0.2431, 0.4487], ["O", "1a", 0.3595, 0.2052, 0.7232], ["O", "1a", 0.381, 0.2579, 0.9429], ["O", "1a", 0.3968, 0.7544, 0.2573], ["O", "1a", 0.5772, 0.7565, 0.6384], ["O", "1a", 0.598, 0.7369, 0.0331], ["O", "1a", 0.7951, 0.2254, 0.7272], ["O", "1a", 0.8101, 0.7974, 0.4368], ["O", "1a", 0.8236, 0.2841, 0.9476], ["O", "1a", 0.8573, 0.2177, 0.231], ["O", "1a", 0.8685, 0.2493, 0.4474], ["O", "1a", 0.8696, 0.7154, 0.7407]]}}, "values": {"formation_energy_eV_per_atom": -1.96, "energy_above_hull_meV_per_atom": 85, "cohesive_energy_eV_per_atom": 6.04, "band_gap_eV": 3.73, "density_g_per_cm3": 3.44, "volume_Å3_per_atom": 14.68, "magnetic_order": "none", "dimensions_of_bonding": 3, "is_polar": true, "nearest_neighbours_Å": {"C–O": 1.25, "Sr–O": 2.58, "Ba–O": 2.72}, "neighbours": {"Ba1, Ba2 and Ba3": "8 O at 2.72 to 2.83 Å", "Sr": "8 O at 2.58 to 2.66 Å", "C1, C2, C3, C4, C5, C6, C7 and C8": "2 O at 1.25 to 1.26 Å (126 to 127° apart) and 1 C at 1.56 to 1.57 Å", "O1, O3, O4, O7, O10, O13, O14 and O16": "1 C at 1.25 to 1.26 Å and 2 Ba at 2.72 to 2.81 Å", "O2, O5, O6, O8, O9, O11, O12 and O15": "1 C at 1.25 to 1.26 Å, 1 Sr at 2.58 to 2.66 Å and 1 Ba at 2.73 to 2.83 Å"}, "lowest_mixture_of_other_formulas": [{"formula": "BaCO3", "space_group": "Pnma", "share_of_atoms": 0.536, "formation_energy_eV_per_atom": -2.45, "structure_is_from": "the Materials Project"}, {"formula": "CO2", "space_group": "Pa-3", "share_of_atoms": 0.214, "formation_energy_eV_per_atom": -1.365, "structure_is_from": "the Materials Project"}, {"formula": "SrCO3", "space_group": "Pnma", "share_of_atoms": 0.179, "formation_energy_eV_per_atom": -2.464, "structure_is_from": "the Materials Project"}, {"formula": "C", "share_of_atoms": 0.071}], "energy_above_that_mixture_meV_per_atom": 85}, "notes_on_the_results": {"notes": ["Through its 8 O, Ba1 shares edges with 4 Ba. Through its 8 O, Ba2 shares edges with 1 Ba and 3 Sr. Through its 8 O, Ba3 shares edges with 3 Ba and 1 Sr. Through its 8 O, Sr shares edges with 4 Ba. That count leaves out C.", "The formation energy is relative to bcc Ba, fcc Sr (ferromagnetic in r²SCAN, unlike the real metal; the moments lower that metal by about 8 meV per Sr atom), graphite and O₂ molecules.", "No moments survive from a start with parallel spins.", "Whether the band gap is direct is left open, since the calculated cell is nearly 2 copies of a smaller one, whose bands it folds together."]}, "run_times": {"relaxation_and_ground_state": ["The learned potential PET-MAD, first guess at the structure, which DFT may not use (28 atoms): 22 s on 4 vCPUs (AMD EPYC).", "r²SCAN single point, 2 runs (28 atoms): 15 s (24 k-points, spin-polarised) and 23 s (90 k-points) on 16 vCPUs (AMD EPYC).", "r²SCAN relaxation (28 atoms, 24 k-points, 6 steps): 18 s on 16 vCPUs (AMD EPYC).", "r²SCAN single point with band energies, 3 runs (28 atoms, 24 k-points): from 16 s (bands at 30 k-points) to 29 s (bands at 104 k-points) on 16 vCPUs (AMD EPYC), summing to 65 s.", "Together these used 34 vCPU-minutes."]}}